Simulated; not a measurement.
{"molecule": "Cu(OiPr)", "what": "How isopropoxocopper ionises, takes up an electron and breaks into ions, in the gas", "formula": "C3H7CuO", "ligands": {"OiPr": "isopropoxo"}, "about": "Each species is calculated as one molecule in vacuum, in its lowest form found. Molecules are chosen to fill series, and some have never been made.", "series": ["The ions of M(OiPr), in the gas", "The ions of CuX, in the gas", "Ions by the loss of OiPr from M(OiPr), in the gas", "Ions by the loss of X from CuX, in the gas"], "method": {"program": "PySCF 2.15.1, with density fitting. Our own code converges most of its orbitals, by direct minimisation, moves the atoms, and does some of its sums in a faster order.", "structures": "Relaxed in ωB97X-D3(BJ) and def2-TZVP (def2-SVP on C and H past 12 atoms), with core potentials beyond Kr, and with diffuse s and p functions for an anion. Differences of its forces gave the harmonic vibrations. Hirshfeld's charges and spins rest on spherical, spin-restricted Hartree–Fock atoms in their ground configurations, with fractional fillings.", "search": "A neutral's shapes, conformers and spins were searched with the learned potential OrbMol-v2, and then with DFT. Each ion was relaxed in its likely spins, first in def2-SVP, from the neutral's structure, from forms that the potential proposed and, with up to 8 atoms, from stretched and bent ones. It's the lowest form that any start reached, even if its bonds changed. Other isomers weren't searched for, and may lie lower.", "energies": "Differences of single points on those structures, with all electrons and scalar relativity (X2C), in x2c-TZVPPall with diffuse s, p and d functions (on H, x2c-TZVPall with a diffuse s). Each electronic state is the lowest found in ωB97X-D3(BJ), and the other methods start from it. Open shells are unrestricted, and so is a singlet where that was found to lower it. The main method is ωB97M-V, whose VV10 term is added after convergence, and B2GP-PLYP is a double hybrid. Each species has the spin that is lowest in ωB97M-V, unless all three other functionals put another lower. PBE0, and r²SCAN more so, tend to spread a hole or an extra electron too widely, which makes such ions too stable. An anion counts only if it holds its electron, in ωB97M-V and at its own structure, since the energy of one that doesn't depends on the basis.", "CCSD(T)": "On BHandHLYP's determinant of the same state, in x2c-QZVPPall with diffuse s to f functions (on H, x2c-TZVPPall with diffuse s and p). The empty orbitals are cut to the natural ones with fillings over about 10⁻⁴, and MP2 adds the rest. The valence is correlated, with the outer core of groups 1 to 12 and the filled d shell of groups 13 and 14. It isn't extrapolated to a complete basis.", "shared_terms": "Every method's value includes the same spin–orbit shift, from two-component X2C with Boettger's screening, in a split-valence basis, with 30% exact and 70% non-collinear Slater exchange, whose spin part is scaled where a transition metal's spin would otherwise change. In tests that scaling itself lowered a state by up to 0.14 eV (2% of an ionisation energy), and which states had it isn't recorded. The shift can also miss much of a degenerate level's lowering, which matters most in small radicals of heavy metals. Adiabatic values and thresholds are for 0 K, with the same unscaled zero-point energies. Vertical ones have none. An affinity is positive where the anion lies below the neutral.", "neutrals_whose_search_was_refined_in_PBE0-D3(BJ)_in_dft": ["Cu(OiPr)", "OiPr"]}, "checks_against_measurements": ["On 24 measured vertical ionisation energies of transition metals' compounds (d⁰ and d¹⁰ halides and oxides, metallocenes and two carbonyls), ωB97M-V is off by a mean of 0.22 eV (2.3%), which passes the limit of 5% that was set beforehand, as do its trends. It had no case like this one, so this counts as unchecked.", "On 23 measured adiabatic ionisation energies of transition metals' compounds (small oxides, carbonyls, Cp compounds and three monofluorides), ωB97M-V is off by a mean of 0.22 eV (2.9%), which passes the limit of 5% that was set beforehand, as do its trends. It had no case like this one, so this counts as unchecked.", "On 36 measured adiabatic electron affinities of transition metals' compounds (mostly oxides and carbonyls, with only two halides), ωB97M-V is off by a mean of 0.20 eV (9.8%), which passes the limit of 12% that was set beforehand, as do its trends. It had no case like this one, so this counts as unchecked.", "On 14 measured vertical detachment energies (two thirds of them of metal halides' closed-shell anions), ωB97M-V is off by a mean of 0.13 eV (2.7%), but that is too few to judge. It gave no value for 1 more. Its mean signed error is -2.0%, and its largest is 0.22 eV. Its differences between related molecules are 17% off, and 5 of the 5 that are clearly not zero have the right sign. The other methods' mean errors are PBE0-D3(BJ) 11.1% on 14, r²SCAN-D4 15.0% on 14, B2GP-PLYP-D3(BJ) 5.4% on 14, CCSD(T) 1.2% on 14.", "On 16 measured thresholds of dissociative ionisation (of halomethanes, three hydrides and three carbonyls), ωB97M-V is off by a mean of 0.25 eV (2.1%), which passes the limit of 3% that was set beforehand, as do its trends. It had no case like this one, so this counts as unchecked.", "Vertical affinities and the other thresholds have no check of their own."], "check_of_the_search": "120 of these molecules, of up to 25 atoms, were drawn at random and calculated again from other starts, with twice the search. Of 63 main-group ones, 59 kept their ionisation energies and adiabatic affinity within 0.05 eV (about 0.5% of an ionisation energy), and in 1 a value changed by over 0.2 eV or only one search found the ion. Of 57 with a transition metal, 54 kept their ionisation energies and adiabatic affinity within 0.05 eV (about 0.5% of an ionisation energy), and in none a value changed by over 0.2 eV or only one search found the ion.", "check_in_a_second_code": "Psi4 1.11 repeated ωB97M-V's single points for 56 small molecules drawn at random, from its own first guess and with no search for the electronic state. Of 99 adiabatic ionisation energies and affinities, 88 agree within 0.02 eV (about 0.2% of an ionisation energy, or 1% of an affinity), and 9 differ by over 0.1 eV. In 8 of those Psi4's total energies are the higher, as they would be if it stopped in a higher state. The median difference is 0.3 meV. ", "doubts": ["Some of these results are doubtful; see the notes after them."], "ionisation": {"vertical_ionisation_energy": {"eV": {"ωB97M-V": 8.3, "PBE0-D3(BJ)": 8.18, "r²SCAN-D4": 8.13, "B2GP-PLYP-D3(BJ)": 8.49, "CCSD(T)": 8.45}, "agreement": "They agree on its sign, and span 0.36 eV (4% of ωB97M-V's).", "of_which_eV": {"spin–orbit": 0.0}}, "adiabatic_ionisation_energy": {"eV": {"ωB97M-V": 8.11, "PBE0-D3(BJ)": 8.02, "r²SCAN-D4": 8.04, "B2GP-PLYP-D3(BJ)": 8.3, "CCSD(T)": 8.3}, "agreement": "They agree on its sign, and span 0.28 eV (3% of ωB97M-V's).", "of_which_eV": {"zero-point": -0.03, "spin–orbit": 0.0}}, "the_ion's_relaxation_from_the_neutral's_structure_in_ωB97M-V_eV": -0.16, "the_orbital_that_is_emptied_in_ωB97M-V": {"percent_on": {"O 2p": 70, "Cu 3d": 12, "C 2p": 11}, "rms_radius_Å": 1.4, "without_that_electron_it_is_a": "doublet"}}, "attachment": {"vertical_electron_affinity": {"eV": {"ωB97M-V": 0.91, "PBE0-D3(BJ)": 1.01, "r²SCAN-D4": 1.17, "B2GP-PLYP-D3(BJ)": 0.96, "CCSD(T)": 1.0}, "agreement": "They agree on its sign, and span 0.26 eV (29% of ωB97M-V's).", "of_which_eV": {"spin–orbit": 0.0}}, "adiabatic_electron_affinity": {"eV": {"ωB97M-V": 1.0, "PBE0-D3(BJ)": 1.09, "r²SCAN-D4": 1.22, "B2GP-PLYP-D3(BJ)": 1.02, "CCSD(T)": 1.04}, "agreement": "They agree on its sign, and span 0.22 eV (22% of ωB97M-V's).", "of_which_eV": {"zero-point": 0.03, "spin–orbit": 0.0}}, "anion's_vertical_detachment_energy": {"eV": {"ωB97M-V": 1.1, "PBE0-D3(BJ)": 1.19, "r²SCAN-D4": 1.37, "B2GP-PLYP-D3(BJ)": 1.14, "CCSD(T)": 1.18}, "agreement": "They agree on its sign, and span 0.27 eV (25% of ωB97M-V's).", "of_which_eV": {"spin–orbit": 0.0}}, "the_ion's_relaxation_from_the_neutral's_structure_in_ωB97M-V_eV": -0.06, "the_extra_electron's_orbital_in_the_relaxed_anion_in_ωB97M-V": {"percent_on": {"Cu 4s": 70, "O 2p": 8, "Cu 3d": 4, "beyond the free atoms' filled and partly filled shells": 15}, "rms_radius_Å": 2.2, "without_that_electron_it_is_a": "singlet"}}, "breaking": {"a_threshold_is": "The least energy that an electron has to bring, for two parts at rest in their lowest forms. An ion can appear later than that, since no barrier or rate of breaking is calculated, and attachment happens only at the molecule's resonances, which aren't calculated either. A negative threshold means that the step gives out energy. To break a bond into neutrals or an ion pair, an electron usually has to excite the molecule first, which can take several eV more than the energy given. Only the breaks that are listed were calculated, and another, such as one within a ligand or the loss of H2 or HX, may need less.", "breaks": [{"parts": [{"species": "Cu", "name": "copper atom", "spins": {"Cu": "doublet", "Cu⁺": "singlet", "Cu⁻": "singlet"}, "in_ωB97M-V_eV": {"adiabatic ionisation energy": 7.7, "adiabatic electron affinity": 1.09}}, {"species": "OiPr", "name": "isopropoxyl radical", "spins": {"OiPr": "doublet", "OiPr⁺": "singlet", "OiPr⁻": "singlet"}, "in_ωB97M-V_eV": {"adiabatic ionisation energy, to OiPr⁺ (rearranged)": 5.56, "adiabatic electron affinity": 1.72}, "notes": ["OiPr⁺ has 1 stretched or broken C–H bond (1.89 Å) and 1 new O–H contact at a bonding distance (0.98 Å).", "In the search's def2-SVP, the lowest form with the neutral's bonds is a triplet 4.2 eV higher, which may not be a minimum."]}], "thresholds": [{"bond dissociation energy at 0 K": "Cu(OiPr) → Cu + OiPr", "eV": {"ωB97M-V": 2.63, "PBE0-D3(BJ)": 2.41, "r²SCAN-D4": 2.64, "B2GP-PLYP-D3(BJ)": 2.69, "CCSD(T)": 2.9}, "agreement": "They agree on its sign, and span 0.49 eV (19% of ωB97M-V's).", "of_which_eV": {"zero-point": -0.06, "spin–orbit": 0.0}}, {"dissociative ionisation": "e⁻ + Cu(OiPr) → Cu⁺ + OiPr + 2 e⁻", "eV": {"ωB97M-V": 10.33, "PBE0-D3(BJ)": 10.4, "r²SCAN-D4": 10.92, "B2GP-PLYP-D3(BJ)": 10.52, "CCSD(T)": 10.64}, "agreement": "They agree on its sign, and span 0.59 eV (6% of ωB97M-V's).", "of_which_eV": {"zero-point": -0.06, "spin–orbit": 0.0}, "dissociation_energy_of_Cu(OiPr)⁺_into_these_in_ωB97M-V_eV": 2.22}, {"dissociative ionisation": "e⁻ + Cu(OiPr) → Cu + OiPr⁺ (rearranged) + 2 e⁻", "eV": {"ωB97M-V": 8.2, "PBE0-D3(BJ)": 8.06, "r²SCAN-D4": 8.33, "B2GP-PLYP-D3(BJ)": 8.28, "CCSD(T)": 8.56}, "agreement": "They agree on its sign, and span 0.50 eV (6% of ωB97M-V's).", "of_which_eV": {"zero-point": -0.01, "spin–orbit": 0.0}, "dissociation_energy_of_Cu(OiPr)⁺_into_these_in_ωB97M-V_eV": 0.08}, {"dissociative attachment": "e⁻ + Cu(OiPr) → Cu⁻ + OiPr", "eV": {"ωB97M-V": 1.54, "PBE0-D3(BJ)": 1.32, "r²SCAN-D4": 1.4, "B2GP-PLYP-D3(BJ)": 1.62, "CCSD(T)": 1.66}, "agreement": "They agree on its sign, and span 0.34 eV (22% of ωB97M-V's).", "of_which_eV": {"zero-point": -0.06, "spin–orbit": 0.0}, "dissociation_energy_of_Cu(OiPr)⁻_into_these_in_ωB97M-V_eV": 2.54}, {"dissociative attachment": "e⁻ + Cu(OiPr) → Cu + OiPr⁻", "eV": {"ωB97M-V": 0.91, "PBE0-D3(BJ)": 0.78, "r²SCAN-D4": 0.97, "B2GP-PLYP-D3(BJ)": 0.91, "CCSD(T)": 1.07}, "agreement": "They agree on its sign, and span 0.29 eV (32% of ωB97M-V's).", "of_which_eV": {"zero-point": -0.12, "spin–orbit": 0.0}, "dissociation_energy_of_Cu(OiPr)⁻_into_these_in_ωB97M-V_eV": 1.91}, {"ion pair": "e⁻ + Cu(OiPr) → Cu⁻ + OiPr⁺ (rearranged) + e⁻", "eV": {"ωB97M-V": 7.1, "PBE0-D3(BJ)": 6.97, "r²SCAN-D4": 7.09, "B2GP-PLYP-D3(BJ)": 7.22, "CCSD(T)": 7.32}, "agreement": "They agree on its sign, and span 0.35 eV (5% of ωB97M-V's).", "of_which_eV": {"zero-point": -0.01, "spin–orbit": 0.0}}]}], "notes": ["In ωB97M-V the lowest dissociative ionisation here is e⁻ + Cu(OiPr) → Cu + OiPr⁺ (rearranged) + 2 e⁻, at 8.20 eV. It's the lowest in the other methods too.", "Of the thresholds given, the lowest whose ion keeps its own bonds is e⁻ + Cu(OiPr) → Cu⁺ + OiPr + 2 e⁻, at 10.33 eV.", "In ωB97M-V the lowest dissociative attachment here is e⁻ + Cu(OiPr) → Cu + OiPr⁻, at 0.91 eV. It's the lowest in the other methods too."]}, "structures": [{"species": "Cu(OiPr)", "spin": "singlet", "in_ωB97X-D3(BJ)": {"parts": [{"part": "Cu", "count": 1, "Hirshfeld_charge_e": 0.43}, {"part": "OiPr", "count": 1, "distances_Å": {"Cu–O": 1.802}, "Hirshfeld_charge_e": -0.44}], "zero_point_energy_eV": 2.653, "atoms_Å": "Cu 0.000 0.000 0.000; C 0.739 -2.783 -1.425; C 0.503 -1.512 -2.238; C 1.821 -0.796 -2.526; O -0.423 -0.665 -1.620; H 1.384 -3.493 -1.952; H -0.214 -3.269 -1.205; H 1.221 -2.527 -0.472; H 0.062 -1.807 -3.204; H 2.310 -0.529 -1.579; H 1.634 0.124 -3.084; H 2.512 -1.423 -3.099"}}, {"species": "Cu(OiPr)⁺", "spin": "doublet", "⟨S²⟩_in_ωB97M-V": 0.76, "spins_relaxed": ["doublet", "quartet"], "starts_relaxed": {"by the learned potential": 18, "by DFT": 4}, "in_ωB97X-D3(BJ)": {"parts": [{"part": "Cu", "count": 1, "Hirshfeld_charge_e": 0.72, "Hirshfeld_spin": 0.07}, {"part": "OiPr", "count": 1, "distances_Å": {"Cu–O": 1.883}, "Hirshfeld_charge_e": 0.28, "Hirshfeld_spin": 0.93}], "zero_point_energy_eV": 2.62, "atoms_Å": "Cu 0.000 0.000 0.000; C 1.168 -3.159 -1.553; C 0.765 -1.759 -2.133; C 1.928 -0.790 -2.203; O -0.252 -1.335 -1.304; H 1.916 -3.564 -2.236; H 0.306 -3.822 -1.511; H 1.604 -3.039 -0.560; H 0.309 -1.966 -3.112; H 2.386 -0.670 -1.213; H 1.597 0.182 -2.579; H 2.702 -1.160 -2.877"}}, {"species": "Cu(OiPr)⁻", "spin": "doublet", "⟨S²⟩_in_ωB97M-V": 0.76, "starts_relaxed": {"by the learned potential": 14, "by DFT": 3}, "in_ωB97X-D3(BJ)": {"parts": [{"part": "Cu", "count": 1, "Hirshfeld_charge_e": -0.33, "Hirshfeld_spin": 0.91}, {"part": "OiPr", "count": 1, "distances_Å": {"Cu–O": 1.894}, "Hirshfeld_charge_e": -0.67, "Hirshfeld_spin": 0.09}], "zero_point_energy_eV": 2.622, "atoms_Å": "Cu 0.000 0.000 0.000; C 0.787 -2.880 -1.549; C 0.527 -1.589 -2.341; C 1.863 -0.894 -2.649; O -0.359 -0.755 -1.700; H 1.438 -3.577 -2.095; H -0.164 -3.375 -1.334; H 1.260 -2.629 -0.593; H 0.096 -1.897 -3.319; H 2.351 -0.614 -1.708; H 1.677 0.023 -3.215; H 2.542 -1.538 -3.224"}}], "notes_on_the_results": {"doubts": ["ωB97M-V is 0.36 eV from CCSD(T) for e⁻ + Cu(OiPr) → Cu + OiPr⁺ (rearranged) + 2 e⁻, so the main value is unsure."]}, "run_times": ["ωB97X-D3(BJ) relaxations of a neutral species, with its vibrations, and its single points in four functionals and with spin–orbit coupling, and its ions at that structure, its Hartree–Fock orbitals and its dipole in small fields, in PySCF, 3 runs (1 to 12 atoms): 34 to 1,144 s each on 4 vCPUs (AMD EPYC, Intel Xeon).", "CCSD(T) in a quadruple-zeta basis, in PySCF, 6 runs (12 atoms): 328 to 2,957 s each on 16 vCPUs (AMD EPYC).", "search over the ions' shapes, conformers and spins, with the learned potential OrbMol-v2, 2 runs (11 to 12 atoms): 29 to 86 s each on 4 vCPUs (AMD EPYC).", "ωB97X-D3(BJ) relaxations of a cation, with its vibrations, and its single points in four functionals and with spin–orbit coupling, in PySCF, 3 runs (1 to 12 atoms): 14 to 986 s each on 4 vCPUs (AMD EPYC).", "ωB97X-D3(BJ) relaxations of an anion, with its vibrations, and its single points in four functionals and with spin–orbit coupling, in PySCF, 3 runs (1 to 12 atoms): 33 to 1,237 s each on 4 vCPUs (AMD EPYC).", "CCSD(T) in a quadruple-zeta basis, in PySCF, 3 runs (1 atoms): 12 to 32 s each on 4 vCPUs (AMD EPYC).", "CCSD(T) in a quadruple-zeta basis, in PySCF, 3 runs (11 atoms): 56 to 615 s each on 8 vCPUs (AMD EPYC)."]}